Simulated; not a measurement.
{"formula": "WMoTe3Se", "space_group": "P-6m2", "property": "spin–orbit splittings at the band edges", "method": {"name": "r²SCAN with spin–orbit coupling", "program": "The DFT code for the states' shares on the atoms", "known_error": "In our tests on 11 semiconductors with no atom heavier than tellurium, r²SCAN's split-off energies were typically 5% under the measured ones (in Carrier and Wei, arXiv:cond-mat/0403409), while its gaps are usually too narrow, and its spin splittings have had only one test against measurement (Sakano et al., arXiv:1205.3005)."}, "notes": ["The bands, and so the gap, were made self-consistent with spin–orbit coupling, with no atom moved.", "The remaining notes are on the crystal's structure and ground state.", "The ground state's two gaps alone don't show whether spin–orbit coupling has inverted the bands.", "With spin–orbit coupling a gap in r²SCAN+rVV10 is usually too narrow, unless the bands are inverted, so it needn't be nearer the real one than the gap without."], "caution": "Some of these results are doubtful; see the notes after them.", "values": {"r²SCAN_gap_without_the_coupling_eV": 0.4, "r²SCAN_gap_with_the_coupling_eV": 0.16, "valence_top_at": "K", "conduction_bottom_at": "K", "valence_spin_splitting_meV": 510, "conduction_spin_splitting_meV": 18}, "structure": {"cell": {"a": 3.474, "c": 27.927}, "sites": [["W", "1a", 0, 0, 0], ["W", "1b", 0, 0, 0.5], ["Mo", "2h", "1/3", "2/3", 0.2433], ["Te", "2g", 0, 0, 0.1782], ["Te", "2g", 0, 0, 0.3085], ["Te", "2h", "1/3", "2/3", 0.4346], ["Se", "2h", "1/3", "2/3", 0.0576]], "relaxed_in": "r²SCAN+rVV10", "starting_structure": "a calculated one from the Alexandria database"}, "ground_state": {"method": "r²SCAN+rVV10", "program": "dft", "energy_above_hull_meV_per_atom": 34, "magnetic_order": "none"}, "notes_on_the_results": {"notes": ["In so narrow a gap the coupling may have inverted the bands, which this calculation doesn't check.", "Without the coupling, the valence edge at K has three levels within 205 meV. With it, the second pair of levels there lies 295 meV lower than the first, and the third 508 meV lower. The closest fit to one threefold level has a split-off energy of 279 meV, with the reverse of the coupling's sign in p orbitals. That doesn't count as a value, since the coupling may have carried them past the other edge.", "Without the coupling, the conduction edge isn't a threefold level that lies clear of the other bands, so it gets no split-off energy.", "Spins at the valence edge: the band's two branches lie 512 meV apart, with their spins along [0 0 1]. The second branch is taken as the nearest level with an opposed spin that has over half in common with the edge (here 93%). That is the sum, over the atoms, of the smaller of the two states' shares on each, from a further run that projected them on atomic orbitals. A nearer level with an opposed spin lies 248 meV lower than the edge, but has only 15% in common with it by their shares on the atoms, and so is taken as another band's. The splitting includes any repulsion from that band. The edge is a valley away from the k-points at which time reversal makes them meet, so it has no linear coefficient.", "Spins at the conduction edge: the band's two branches lie 18 meV apart, with their spins along [0 0 1]. The edge is a valley away from the k-points at which time reversal makes them meet, so it has no linear coefficient.", "The remaining notes are on the crystal's structure and ground state.", "In r²SCAN+rVV10, a gap as narrow as this crystal's is often half the real one, or less."]}, "run_times": {"this_property": ["r²SCAN single point, 2 runs (12 atoms): 9 s (49 k-points) and 20 s (242 k-points) on 4 vCPUs (AMD EPYC).", "r²SCAN single point with band energies (12 atoms, 162 k-points, bands at 62 k-points): 16 s on 16 vCPUs (AMD EPYC).", "r²SCAN single point with band energies (12 atoms, 162 k-points, bands at 4 k-points): 18 s on 4 vCPUs (AMD EPYC).", "r²SCAN+SOC single point with band energies (12 atoms, 64 k-points, with a search for the band edges over many further k-points): 41 s on 16 vCPUs (AMD EPYC).", "r²SCAN+SOC single point with band energies (12 atoms, 64 k-points, bands at 3 k-points): 5.8 min on 4 vCPUs (Intel Xeon).", "Together these used 42 vCPU-minutes."]}}